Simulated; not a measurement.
{"formula": "Mg14CoVO16", "space_group": "P4/mmm", "property": "electric field gradients and quadrupole couplings", "method": {"name": "r²SCAN+U (U = 2.3 eV on Co and 1 eV on V)", "program": "dft", "known_error": "In our tests on 74 crystals, none a known magnet or with a U, 83 quadrupole couplings lay typically 10% from the measured ones, but small ones can be far off, and in four salts with nearly degenerate d orbitals Fe's Mössbauer splittings were mostly 1.6 to 3 times too large."}, "notes": ["The gradients are for atoms at rest. Vzz is the tensor's principal value of largest size. A coupling is the size of eQVzz/h, for the isotope's tabulated quadrupole moment Q (Stone, IAEA, INDC(NDS)-0833, 2021). A site's number counts its element's sites in the structure's order.", "The gradients are those of the magnetic state, whose order, uneven filling of the orbitals or slight distortion can give a site a gradient or an asymmetry that the structure's symmetry forbids. Where it makes a site's atoms differ, the largest is given. An NQR line leaves out the hyperfine field of that order, which would split it.", "The remaining notes are on the crystal's structure and ground state.", "In our tests on oxides, the gap in r²SCAN with a U missed measured ones by 0.5 eV on average, and was about as often too wide as too narrow.", "r²SCAN+U can choose the wrong magnetic order, or give one to a crystal that really has none."], "caution": "Some of these results are doubtful; see the notes after them.", "structure": {"cell": {"a": 8.435, "c": 4.219}, "sites": [["Mg", "2e", 0, 0.5, 0.5], ["Mg", "4k", 0.2494, 0.2494, 0.5], ["Mg", "4l", 0.2498, 0, 0], ["Mg", "4n", 0.249, 0.5, 0], ["Co", "1b", 0, 0, 0.5], ["V", "1d", 0.5, 0.5, 0.5], ["O", "1a", 0, 0, 0], ["O", "1c", 0.5, 0.5, 0], ["O", "2f", 0, 0.5, 0], ["O", "4j", 0.2499, 0.2499, 0], ["O", "4m", 0.2525, 0, 0.5], ["O", "4o", 0.2453, 0.5, 0.5]], "relaxed_in": "r²SCAN+U (U = 2.3 eV on Co and 1 eV on V)", "starting_structure": "a calculated one from the Materials Project"}, "values": {"sites": {"Mg1": {"Vzz_1e21_V_per_m2": -0.3, "asymmetry": 0.42, "isotope": "25Mg", "quadrupole_coupling_size_MHz": 1.42, "highest_NQR_line_MHz": 0.413}, "Mg2": {"Vzz_1e21_V_per_m2": 0.141, "asymmetry": 0.56, "isotope": "25Mg", "quadrupole_coupling_size_MHz": 0.677, "highest_NQR_line_MHz": 0.192}, "Mg3": {"Vzz_1e21_V_per_m2": -0.057, "asymmetry": 0.35, "isotope": "25Mg", "quadrupole_coupling_size_MHz": 0.272, "highest_NQR_line_MHz": 0.08}, "Mg4": {"Vzz_1e21_V_per_m2": -0.033, "asymmetry": 0.53, "isotope": "25Mg", "quadrupole_coupling_size_MHz": 0.158, "highest_NQR_line_MHz": 0.045}, "Co": {"Vzz_1e21_V_per_m2": 10.7, "asymmetry": 0.06, "isotope": "59Co", "quadrupole_coupling_size_MHz": 109, "highest_NQR_line_MHz": 23.3}, "V": {"Vzz_1e21_V_per_m2": -0.88, "asymmetry": 0.01, "Vzz_axis": "along c (towards a neighbouring O)", "isotope": "51V", "quadrupole_coupling_size_MHz": 1.11, "highest_NQR_line_MHz": 0.237}, "O1": {"Vzz_1e21_V_per_m2": 3.6, "asymmetry": 0.33, "isotope": "17O", "quadrupole_coupling_size_MHz": 2.23, "highest_NQR_line_MHz": 0.655}, "O2": {"Vzz_1e21_V_per_m2": 1.72, "asymmetry": 0.01, "isotope": "17O", "quadrupole_coupling_size_MHz": 1.06, "highest_NQR_line_MHz": 0.319}, "O3": {"Vzz_1e21_V_per_m2": 0.148, "asymmetry": 0.75, "isotope": "17O", "quadrupole_coupling_size_MHz": 0.092, "highest_NQR_line_MHz": 0.025}, "O4": {"Vzz_1e21_V_per_m2": -0.122, "asymmetry": 0.92, "isotope": "17O", "quadrupole_coupling_size_MHz": 0.076, "highest_NQR_line_MHz": 0.02}, "O5": {"Vzz_1e21_V_per_m2": 1.63, "asymmetry": 0.33, "isotope": "17O", "quadrupole_coupling_size_MHz": 1.01, "highest_NQR_line_MHz": 0.297}, "O6": {"Vzz_1e21_V_per_m2": 0.92, "asymmetry": 0.09, "isotope": "17O", "quadrupole_coupling_size_MHz": 0.569, "highest_NQR_line_MHz": 0.17}}}, "ground_state": {"method": "r²SCAN+U", "program": "dft", "energy_above_hull_meV_per_atom": 35, "magnetic_order": "antiferromagnetic"}, "notes_on_the_results": {"notes": ["By Löwdin's projections, V's d orbitals hold 3.72 electrons, and dxy + dx²−y² − (dxz + dyz)/2 − dz² is −0.01, with z along the axis of Vzz. These counts move charge from anions to cations, so they compare only between sites with like neighbours, and to about 0.03 electron. A positive imbalance makes Vzz more positive, but uneven p orbitals, which aren't counted, often outweigh it.", "Where the asymmetry is near 1, Vzz's sign and axis say little.", "The remaining notes are on the crystal's structure and ground state.", "The lowest calculated mixture of competing phases rests on the fitted energy of Co, with which that metal's compounds are usually off by 0.1 eV for each of its atoms, and seldom by over 0.3. Alloys and other metal-rich compounds of Co are left out in r²SCAN+U, and one of them might lower the mixture.", "The electrons with a U may settle in several states, and this is the lowest that a search found in this cell."]}, "run_times": {"this_property": ["r²SCAN+U single point with electric field gradients (64 atoms, 96 k-points, spin-polarised): 76 s on 16 vCPUs (AMD EPYC).", "r²SCAN+U single point (64 atoms, 96 k-points, spin-polarised): 1.7 min on 16 vCPUs (AMD EPYC).", "Together these used 47 vCPU-minutes."]}}